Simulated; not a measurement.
{"formula": "Ti(HPO4)2·H2O", "space_group": "P2_1/c", "property": "band gap", "method": {"name": "HSE06, without phonons or spin–orbit coupling, but for the values that name the coupling", "program": "dft"}, "notes": ["Coordinates of k are in the reciprocal axes of the conventional cell."], "structure": {"cell": {"a": 8.559, "b": 4.951, "c": 15.854, "beta": 110.56}, "sites": [["Ti", "4e", 0.2414, 0.2541, 0.4889], ["H", "4e", 0.1564, 0.0685, 0.737], ["H", "4e", 0.1986, 0.6028, 0.7528], ["H", "4e", 0.3082, 0.7174, 0.3311], ["H", "4e", 0.4218, 0.7378, 0.2283], ["P", "4e", 0.0011, 0.754, 0.3891], ["P", "4e", 0.4698, 0.7411, 0.102], ["O", "4e", 0.0548, 0.0392, 0.9088], ["O", "4e", 0.0944, 0.2403, 0.7155], ["O", "4e", 0.1184, 0.1547, 0.5646], ["O", "4e", 0.1524, 0.5583, 0.9128], ["O", "4e", 0.2615, 0.7285, 0.2658], ["O", "4e", 0.3198, 0.5742, 0.5598], ["O", "4e", 0.375, 0.1555, 0.9144], ["O", "4e", 0.4294, 0.0484, 0.5675], ["O", "4e", 0.4826, 0.2535, 0.7938]], "relaxed_in": "r²SCAN+rVV10", "starting_structure": "a measured one from the Crystallography Open Database"}, "values": {"band_gap_eV": 4.94, "gap_type": "indirect", "valence_top_at": "Γ", "conduction_bottom_at": "zone-boundary point k = (0.5, 0.5, 0)", "least_direct_gap_eV": 4.97, "least_direct_gap_at": "Γ", "band_gap_with_spin_orbit_eV": 4.94}, "ground_state": {"method": "r²SCAN+rVV10", "program": "dft", "energy_above_hull_meV_per_atom": 0, "band_gap_eV": 3.58, "magnetic_order": "none"}, "notes_on_the_results": {"notes": ["Spin–orbit coupling doesn't change the gap in r²SCAN on this structure, and so is taken not to change HSE06's."], "on_the_method": {"known_error": "In our tests on 35 oxides of early transition metals to which it gave over 4 eV, HSE06's gap was always wider than the measured one, mostly an edge of absorption, by 1.0 eV on average."}}, "run_times": {"this_property": ["HSE06 single point with band energies (64 atoms, 8 k-points, bands at 4 k-points): 39 s on 16 vCPUs (AMD EPYC).", "r²SCAN single point, 2 runs (64 atoms): 13 s (18 k-points) and 19 s (72 k-points) on 16 vCPUs (AMD EPYC).", "r²SCAN single point with band energies, 3 runs (64 atoms, 18 k-points): from 13 s (bands at 10 k-points) to 30 s (bands at 61 k-points) on 16 vCPUs (AMD EPYC), summing to 67 s.", "r²SCAN+SOC single point with band energies (64 atoms, 18 k-points, with a search for the band edges over many further k-points): 41 s on 16 vCPUs (AMD EPYC).", "Together these used 48 vCPU-minutes.", "Of these, the runs added for a study of the band edges with spin–orbit coupling (methods run: r²SCAN, r²SCAN+SOC) used 37 vCPU-minutes.", "A calculation may also rest on runs that weren't added for it."]}}